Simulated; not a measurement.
{"formula": "La7PdCl12", "space_group": "P-1", "property": "relaxed structure and formation energy", "method": {"name": "r²SCAN+rVV10", "program": "dft", "known_error": "On compounds with a large volume per atom in our tests, it missed measured formation enthalpies by 0.06 eV per atom and volumes by 1.7% on average. Its competing phases and elements may have used any of our builds. Put on one zero, their energies agreed within 0.13 meV per atom in nine of ten, but about one magnetic run in fifty ended in another state."}, "notes": ["DFT took every step of the relaxation. No distortion of lower symmetry was looked for, except any that an order of spins or orbitals brings, so the crystal may be unstable against one.", "The hull is built from a list of measured and predicted phases of these elements, in the same method. Most of those were relaxed by a learned potential and then loosely by DFT, which in a few left the potential's cell as it was.", "In our tests the cohesive energies of 22 transition metals missed by 0.4 eV per atom on average, and a compound carries its elements' errors in proportion.", "A label such as La1 counts that element's sites, in the structure's order.", "Our list of phases has no other structure of this formula, so none was compared.", "r²SCAN+rVV10 can choose the wrong magnetic order, or give one to a crystal that really has none."], "caution": "Some of these results are doubtful; see the notes after them.", "structure": {"cell": {"a": 9.303, "b": 9.561, "c": 14.44, "alpha": 93.12, "beta": 92.83, "gamma": 112.38}, "sites": [["La", "2i", 0.1012, 0.0002, 0.7966], ["La", "2i", 0.1441, 0.3472, 0.0184], ["La", "2i", 0.1993, 0.5094, 0.4004], ["La", "2i", 0.2802, 0.9917, 0.0614], ["La", "2i", 0.2857, 0.2744, 0.2337], ["La", "2i", 0.3663, 0.4385, 0.6591], ["La", "2i", 0.3822, 0.15, 0.4439], ["Pd", "1a", 0, 0, 0], ["Pd", "1h", 0.5, 0.5, 0.5], ["Cl", "2i", 0.0014, 0.6661, 0.7997], ["Cl", "2i", 0.0745, 0.4193, 0.5813], ["Cl", "2i", 0.0838, 0.1766, 0.3904], ["Cl", "2i", 0.1632, 0.6651, 0.0411], ["Cl", "2i", 0.1909, 0.9451, 0.2532], ["Cl", "2i", 0.2043, 0.3323, 0.8266], ["Cl", "2i", 0.2777, 0.1149, 0.6298], ["Cl", "2i", 0.3233, 0.8295, 0.4682], ["Cl", "2i", 0.3774, 0.6067, 0.2413], ["Cl", "2i", 0.4004, 0.0155, 0.8807], ["Cl", "2i", 0.4198, 0.7559, 0.7054], ["Cl", "2i", 0.4411, 0.3236, 0.058]], "relaxed_in": "r²SCAN+rVV10", "before_relaxation": {"source": "a calculated one from the Alexandria database", "space_group": "R-3", "cell": {"a": 15.541, "c": 9.187}, "sites": [["La", "3a", 0, 0, 0], ["La", "18f", 0.0365, 0.1693, 0.3108], ["Pd", "3b", 0, 0, 0.5], ["Cl", "18f", 0.0367, 0.5781, 0.1625], ["Cl", "18f", 0.0407, 0.1842, 0.8457]]}}, "values": {"formation_energy_eV_per_atom": -2.319, "energy_above_hull_meV_per_atom": 75, "cohesive_energy_eV_per_atom": 4.81, "band_gap_eV": 0.3, "gap_is_direct": false, "least_direct_gap_eV": 0.38, "density_g_per_cm3": 4.22, "volume_Å3_per_atom": 29.56, "magnetic_order": "ferromagnetic", "kind_of_order_is_decided_in_this_method": false, "net_moment_μB_per_formula_unit": 3.0, "dimensions_of_bonding": 3, "is_polar": false, "nearest_neighbours_Å": {"La–Pd": 2.65, "La–Cl": 2.82}, "neighbours": {"La1": "6 Cl at 2.93 to 3.15 Å, 1 Pd at 3.13 Å and 1 La at 3.54 Å", "La2 and La4": "5 Cl at 2.86 to 3.07 Å, 1 Pd at 2.74 to 3.06 Å and 1 La at 3.52 to 3.56 Å [more Cl from 3.94 Å]", "La3": "6 Cl (5 at 2.89 to 2.95 and 1 at 3.35 Å), 1 Pd at 3.12 Å and 1 La at 3.53 Å", "La5": "6 Cl (2 at 2.95, 3 at 2.96 and 1 at 2.97 Å) and 6 La at 3.52 to 3.56 Å", "La6": "1 Pd at 2.65 Å, 5 Cl at 2.82 to 2.93 Å and 1 La at 3.56 Å", "La7": "6 Cl at 2.86 to 3.30 Å, 1 Pd at 3.14 Å and 1 La at 3.52 Å", "Pd1": "6 La (2 at 2.74, 2 at 3.06 and 2 at 3.13 Å) [octahedron, uneven bonds]", "Pd2": "6 La (2 at 2.65, 2 at 3.12 and 2 at 3.14 Å, the nearest two 180° apart) [octahedron, uneven bonds]", "Cl1 and Cl5": "4 La at 2.94 to 3.35 Å", "Cl2, Cl6 and Cl11": "3 La at 2.82 to 2.96 Å", "Cl3": "4 La at 2.94 to 3.15 Å", "Cl4, Cl7, Cl8, Cl9 and Cl12": "3 La at 2.88 to 3.00 Å", "Cl10": "3 La (1 at 2.88, 1 at 2.93 and 1 at 3.07 Å)"}, "lowest_mixture_of_other_formulas": [{"formula": "LaCl3", "space_group": "P6_3/m", "share_of_atoms": 0.5, "formation_energy_eV_per_atom": -2.871, "structure_is_from": "the Materials Project"}, {"formula": "La3PdCl3", "space_group": "Pnma", "share_of_atoms": 0.35, "formation_energy_eV_per_atom": -1.903, "structure_is_by_analogy": true}, {"formula": "LaCl", "space_group": "P6_3/mmc", "share_of_atoms": 0.15, "formation_energy_eV_per_atom": -1.954, "structure_is_by_analogy": true}], "energy_above_that_mixture_meV_per_atom": 75}, "notes_on_the_results": {"notes": ["The crystal's relaxation began in space group R-3 with 20 atoms in the primitive cell, and didn't keep that symmetry.", "Through its 5 to 6 Cl, each La shares faces with 0 to 3 La, edges with 2 to 3 La, and corners with 0 to 7 La (La–Cl–La 88 to 171°). That count leaves out Pd.", "Started from a learned potential's guess instead, DFT relaxes the crystal into another form, which isn't clearly lower.", "The formation energy is relative to double hcp La, fcc Pd (ferromagnetic in r²SCAN+rVV10, unlike the real metal; the moments lower that metal by about 10 meV per Pd atom) and Cl₂ molecules.", "The magnetic order is undecided, since an order that lay near or below parallel spins in rougher runs has no final run on this structure.", "The band gap runs from the top of the valence bands at the zone-boundary point k = (0.5, 0, −0.5) in the majority spin to the bottom of the conduction bands at a point near k = (−0.43, 0.35, 0.08) in the other. The least direct gap within one spin lies at the zone-boundary point k = (0.5, 0, −0.5). Here k is in the reciprocal axes of the conventional cell.", "In r²SCAN+rVV10, a gap as narrow as this crystal's is often half the real one, or less."]}, "run_times": {"relaxation_and_ground_state": ["The learned potential PET-MAD, first guess at the structure, which DFT may not use (20 atoms): 15 s on 4 vCPUs (AMD EPYC).", "r²SCAN+rVV10 single point, 22 runs: from 7 s (20 atoms, 54 k-points, light settings) to 25 min (80 atoms, 64 k-points, spin-polarised) on 16 vCPUs (Intel Xeon), summing to 55 min.", "r²SCAN+rVV10 relaxation, 9 runs (spin-polarised): from 51 s (20 atoms, 3×3×3 k-mesh, 7 steps) to 31 min (80 atoms, 20 k-points, 18 steps) on 16 vCPUs (Intel Xeon), summing to 77 min.", "r²SCAN+rVV10 single point with band energies, 3 runs (40 atoms, 40 k-points, spin-polarised): from 2.8 min (bands at 45 k-points) to 6.3 min (bands at 68 k-points) on 16 vCPUs (Intel Xeon), summing to 14 min.", "Together these used 39 vCPU-hours."]}}